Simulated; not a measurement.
{"formula": "CdSnF6", "space_group": "R-3", "property": "point defect", "of": {"defect": "In on Cd's site"}, "method": {"name": "HSE06 supercell at one k-point, with the atoms held where r²SCAN left them after a search in PBEsol, and corrected for its size", "program": "VASP 6.6.1, with our DFT code for the band gap and the permittivities, and pydefect 0.10.1 for the correction"}, "notes": ["Charges from +1 to −1 were calculated, in a supercell of 48 atoms whose images lie 9.5 Å apart. There, at one mean-value k-point, away from Γ, VASP relaxed ten defect structures with PBEsol, and then, with r²SCAN, the best at each charge that the defect held. A relaxation stops, often at its first step in the second functional, once it is predicted to gain under 4 meV more in the first or 8 meV in the second, and that gain is counted. One that runs out of steps may have up to 50 meV left. The size correction (after Kumagai and Oba) uses a static permittivity of 5.4 to 6.0 by axis.", "Only the nearest neighbours are listed, so longer bonds may be left out.", "The remaining notes are on the crystal's structure and ground state.", "The gap of a halide in r²SCAN is typically 25 to 35% too narrow, by our tests."], "caution": "Some of these results are doubtful; see the notes after them.", "structure": {"cell": {"a": 5.287, "c": 14.849}, "sites": [["Cd", "3a", 0, 0, 0], ["Sn", "3b", 0, 0, 0.5], ["F", "18f", 0.0158, 0.3109, 0.5775]], "relaxed_in": "r²SCAN", "starting_structure": "a calculated one from the Materials Project"}, "values": {"host_band_gap_eV": 6.25, "stable_charges": [1, 0], "further_charges_may_be_stable": true, "transition_levels": [{"charges": "+1/0", "above_valence_band_eV": null, "below_conduction_band_eV": null}]}, "ground_state": {"method": "r²SCAN", "program": "our DFT code", "energy_above_hull_meV_per_atom": 0, "magnetic_order": "none"}, "notes_on_the_results": {"notes": ["VASP then ran HSE06 on two of the defect's structures and on the perfect cell, with the atoms held. Those are the states that were stable in r²SCAN or might become so, and the hybrid hasn't tested any other charge. The valence-band top is the perfect cell's highest level, moved by r²SCAN's step from its k-point to the true top, and the gap of 6.3 eV is HSE06's by our DFT code. These values leave out spin–orbit coupling, which hardly changes the ground state's gap.", "As the Fermi level rises through the gap, the defect's charge goes from +1 to 0. (+1/0) isn't settled: at a charge of 0, the study in r²SCAN, with self-interaction taken out, traps its electron, and the hybrid binds it less than that study does, and by under 0.6 eV if at all, on a structure from that study. It isn't known whether the defect can turn negative.", "Counting from the valence-band top, the study from r²SCAN's energies, in the same gap, has (+1/0) at 5.06 eV. That study's energy at a charge of 0 isn't plain r²SCAN's, whose self-interaction tends to spread a carrier. The trapped electron's energy is taken from its orbital, as calculated in the same structure without that carrier. Not all of that study's levels are settled.", "At a charge of +1, it has 6 F at 2.09 Å, where Cd had 6 F at 2.23 Å.", "With self-interaction taken out, the study in r²SCAN traps an electron 1.20 eV from the conduction-band bottom, at a charge of 0. Methods can differ by half an eV or more on such a carrier, even on one structure.", "At a charge of −1 the extra electrons spread widely from each of the search's usual starting structures that settled in PBEsol, whose conduction band lies too low. So three distorted starting structures were relaxed again at a k-point where that band lies 0.87 eV higher. The lowest structure that kept those electrons localised was relaxed in r²SCAN at the usual k-point, and kept them there too.", "These further numbers aren't settled. A state at a charge of 0 isn't counted, since a carrier is bound less than in r²SCAN with its self-interaction taken out. If it is counted, then by HSE06's own states, at +1 and 0, (+1/0) lies 0.24 eV below the conduction-band bottom.", "No starting structure put a second electron into the first one's distortion, so a state with two may lie lower than any here, which would deepen its level or add one.", "HSE06 often makes so wide a gap too narrow, by a few tenths of an eV or, in the widest, by over 2 eV, so levels may lie further from one edge or both than is given, and one just inside the true gap may be missed."], "on_the_method": {"known_error": "Twenty donors' levels were 0.13 eV from measured ones on average, but the eight deeper than 0.1 eV were 0.3 off and the worst 1.2."}}, "run_times": {"this_property": ["Our DFT code, r²SCAN single point (8 atoms, 98 k-points): 4 s on 4 vCPUs (AMD EPYC 9R45).", "Our DFT code, HSE06 single point with band energies (8 atoms, 50 k-points, bands at 1 k-point): 19 s on 16 vCPUs (AMD EPYC).", "Our DFT code, r²SCAN single point with band energies (8 atoms, 196 k-points, bands at 4 k-points): 7 s on 4 vCPUs (Intel Xeon).", "Our DFT code, r²SCAN DFPT Γ-point phonons, permittivity and Born charges with their ground state (8 atoms, 98 k-points, further k-points of its own for the field's response): 18 s on 16 vCPUs (AMD EPYC).", "pydefect, finite-size charge corrections, 15 runs: 2 to 3 s each on 4 vCPUs (AMD EPYC), summing to 41 s.", "Its runs, timed or not, include those on the perfect crystal, and the semilocal search for the defect's structures."]}}